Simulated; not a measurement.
{"material": "amorphous Al₀.₇Sc₀.₃O₁.₂₉N₀.₁₄ on Ga₂AsP", "family": "amorphous insulators on silicon, germanium and other cubic channels", "design": {"channel": "Ga2AsP", "host": "Al", "guest": "Sc", "share": 0.3, "nitrogen": 0.1}, "what": "one periodic stack of amorphous Al₀.₇Sc₀.₃O₁.₂₉N₀.₁₄ and Ga₂AsP(001), with two interfaces", "formula": "Al42Ga48Sc18As20N10O87P20", "method": "A stack is periodic, with two abrupt interfaces on Ga₂AsP(001), and has no native oxide, interlayer, hydrogen or fixed charge. Both of the channel's faces end in Ga. The insulator has just enough extra anions to take the electrons of the faces' cut bonds. The channel is an unstrained, ordered cell of eight atoms, and not a random alloy. The insulator was melted and quenched between the faces by the learned potential PET-MAD, with every mass set to 25 u, under restraints that keep the channel whole, its back bonds free of anions, the anions apart and the film unpolarised. Then r²SCAN relaxed it for up to about eight steps at one k-point, with the channel's inner planes held, and lined up the two sides by the potentials at their atoms. The insulator's edges are medians over 6 cells of the glass alone, which PET-MAD quenched and r²SCAN relaxed. They are from PBE0 with 1/ε∞ of exact exchange, in one snapshot of PET-MAD's zero-point and 300 K vibrations. The channel's edges are HSE06's at r²SCAN's lattice, with the valence edge raised as spin–orbit coupling raises r²SCAN's. The code is our DFT code, but for the channel's lattice and spin–orbit shift and the glass's ε∞, which are VASP's.", "check_against_measurements": {"summary": "This method failed its check, against internal photoemission from one group on 12 channels and photoemission from seven groups on silicon. Between channels, a change in the insulator's conduction edge over the channel's valence edge was 0.68 eV off (root mean square), where 0.5 was allowed and predicting no change gives 0.70. A change of insulator was 0.69 eV off for electrons, against 0.64, and 0.87 for holes, against 0.92. Without silica, both were about twice as far off as predicting no change. Against internal photoemission, the conduction edges of insulators other than silica lay 0.5 eV too low on silicon, on average, and 0.5 eV too high on germanium. Barriers for holes were 0.7 eV too high on average, and Al₂O₃'s and HfO₂'s on silicon 0.9 to 2.3 eV too high. Nine of the alloy channels weren't compared, SiGe among them. The channel's gap, which the barrier for electrons subtracts, is unchecked, as are the density, the permittivity and the bonds.", "properties": {}}, "caveats": ["The potential feels no long-range field, and it sets where the ions near the interface end up, and so the interface's dipole. Melting eight pairs again in r²SCAN moved their mean barriers by up to 0.7 eV, and the standard errors leave that out.", "A stack has a gap if r²SCAN gives it over 0.3 eV at its one k-point. The others are averaged in, and the mean is unsound if they are the majority.", "By our own rule, a cell is partly crystallised if its cations' strongest Bragg peak is over half a perfect crystal's. Glassy ones have 0.15 to 0.4 of it, and some lie between.", "The hybrid's gaps of these glasses can miss those of real films by about 2 eV either way. Silica's is 9.9 eV against a measured 8.9 (Afanas'ev and Stesmans, 2000)."], "this_stack": {"electron_barrier_ev": 2.267, "hole_barrier_ev": 1.886, "r2scan_gap_at_one_k_point_ev": 1.487}, "mean_of_all_stacks": {"electron_barrier_ev": 1.739, "hole_barrier_ev": 2.416, "percent_with_a_gap": 100.0}, "partly_crystallised": false, "strongest_bragg_peak_of_the_cations": 0.22, "mean_atom_of_the_channel_faces": {"bonds_to_insulator_anions": 1.75, "bonds_to_insulator_cations": 0.125, "bonds_along_the_face": 0.0, "share_with_under_four_bonds": 0.25}, "largest_force_left_ev_angstrom": 0.063, "quench_ps": 13.8, "structure_from_learned_potential": {"lattice_angstrom": [[11.115, 0.0, 0.0], [0.0, 11.115, 0.0], [0.0, 0.0, 31.675]], "sites_fractional": [["Ga", 0.0091, 0.0092, 0.4279], ["Ga", 0.2342, 0.2316, 0.4285], ["Ga", 0.027, 0.514, 0.4377], ["Ga", 0.2322, 0.7214, 0.4298], ["Ga", 0.5291, 0.0023, 0.44], ["Ga", 0.7255, 0.2297, 0.4357], ["Ga", 0.4697, 0.42, 0.448], ["Ga", 0.7971, 0.8138, 0.444], ["P", 0.124, 0.3774, 0.3913], ["As", 0.3811, 0.109, 0.3937], ["P", 0.1285, 0.8691, 0.3919], ["As", 0.3954, 0.6098, 0.4022], ["P", 0.6159, 0.3687, 0.3954], ["As", 0.8718, 0.1326, 0.3904], ["P", 0.6398, 0.8765, 0.3957], ["As", 0.8759, 0.6361, 0.4017], ["Ga", 0.0046, 0.2551, 0.3487], ["Ga", 0.2481, 0.9976, 0.3493], ["Ga", 0.9995, 0.7447, 0.3503], ["Ga", 0.2528, 0.5039, 0.3517], ["Ga", 0.5003, 0.244, 0.35], ["Ga", 0.7461, 0.0024, 0.349], ["Ga", 0.5087, 0.7476, 0.3534], ["Ga", 0.7451, 0.505, 0.3541], ["P", 0.125, 0.125, 0.307], ["As", 0.375, 0.375, 0.307], ["P", 0.125, 0.625, 0.307], ["As", 0.375, 0.875, 0.307], ["P", 0.625, 0.125, 0.307], ["As", 0.875, 0.375, 0.307], ["P", 0.625, 0.625, 0.307], ["As", 0.875, 0.875, 0.307], ["Ga", 0.0044, 0.0, 0.2632], ["Ga", 0.2456, 0.25, 0.2632], ["Ga", 0.0044, 0.5, 0.2632], ["Ga", 0.2456, 0.75, 0.2632], ["Ga", 0.5044, 0.0, 0.2632], ["Ga", 0.7456, 0.25, 0.2632], ["Ga", 0.5044, 0.5, 0.2632], ["Ga", 0.7456, 0.75, 0.2632], ["P", 0.125, 0.375, 0.2193], ["As", 0.375, 0.125, 0.2193], ["P", 0.125, 0.875, 0.2193], ["As", 0.375, 0.625, 0.2193], ["P", 0.625, 0.375, 0.2193], ["As", 0.875, 0.125, 0.2193], ["P", 0.625, 0.875, 0.2193], ["As", 0.875, 0.625, 0.2193], ["Ga", 0.0044, 0.25, 0.1755], ["Ga", 0.2456, 0.0, 0.1755], ["Ga", 0.0044, 0.75, 0.1755], ["Ga", 0.2456, 0.5, 0.1755], ["Ga", 0.5044, 0.25, 0.1755], ["Ga", 0.7456, 0.0, 0.1755], ["Ga", 0.5044, 0.75, 0.1755], ["Ga", 0.7456, 0.5, 0.1755], ["P", 0.125, 0.125, 0.1316], ["As", 0.375, 0.375, 0.1316], ["P", 0.125, 0.625, 0.1316], ["As", 0.375, 0.875, 0.1316], ["P", 0.625, 0.125, 0.1316], ["As", 0.875, 0.375, 0.1316], ["P", 0.625, 0.625, 0.1316], ["As", 0.875, 0.875, 0.1316], ["Ga", 0.0103, 0.9982, 0.0881], ["Ga", 0.2492, 0.2476, 0.0863], ["Ga", 0.9954, 0.5095, 0.0863], ["Ga", 0.2459, 0.7531, 0.0868], ["Ga", 0.5004, 0.0054, 0.0862], ["Ga", 0.7411, 0.2584, 0.0885], ["Ga", 0.5083, 0.4987, 0.0869], ["Ga", 0.7462, 0.7512, 0.0863], ["P", 0.1312, 0.3849, 0.0454], ["As", 0.3754, 0.1278, 0.038], ["P", 0.1329, 0.8856, 0.0405], ["As", 0.3845, 0.6318, 0.0419], ["P", 0.6305, 0.3842, 0.0424], ["As", 0.8839, 0.1358, 0.0492], ["P", 0.6318, 0.8867, 0.0404], ["As", 0.8694, 0.6369, 0.0391], ["Ga", 0.9912, 0.2791, 0.0059], ["Ga", 0.2796, 0.9765, 0.9911], ["Ga", 0.0164, 0.757, 0.998], ["Ga", 0.2162, 0.543, 0.0063], ["Ga", 0.5137, 0.2595, 0.9978], ["Ga", 0.7422, 0.0424, 0.0038], ["Ga", 0.4732, 0.7971, 0.0024], ["Ga", 0.7517, 0.5015, 0.9915], ["O", 0.7324, 0.7938, 0.8979], ["Al", 0.598, 0.4934, 0.5354], ["O", 0.9799, 0.5322, 0.699], ["O", 0.2645, 0.8175, 0.885], ["Al", 0.1753, 0.9053, 0.7842], ["Al", 0.6713, 0.9184, 0.866], ["O", 0.5272, 0.3831, 0.5019], ["O", 0.3957, 0.8536, 0.6744], ["O", 0.02, 0.464, 0.9127], ["Sc", 0.6315, 0.2054, 0.5265], ["N", 0.5176, 0.0973, 0.8101], ["Al", 0.4313, 0.962, 0.8187], ["O", 0.1478, 0.9248, 0.5165], ["N", 0.4671, 0.8694, 0.7718], ["O", 0.8458, 0.4295, 0.8442], ["Al", 0.1725, 0.0718, 0.5019], ["N", 0.7209, 0.5362, 0.9358], ["Al", 0.8262, 0.1742, 0.7511], ["Al", 0.8612, 0.3961, 0.5121], ["Al", 0.1364, 0.4283, 0.8732], ["O", 0.0922, 0.6636, 0.555], ["Al", 0.941, 0.5217, 0.811], ["N", 0.3917, 0.8852, 0.9624], ["O", 0.3834, 0.6509, 0.8254], ["Al", 0.8508, 0.5485, 0.6662], ["O", 0.6264, 0.32, 0.5791], ["Al", 0.0902, 0.6044, 0.9221], ["O", 0.7988, 0.9686, 0.6459], ["O", 0.9532, 0.8471, 0.9516], ["O", 0.639, 0.1551, 0.9753], ["Al", 0.9253, 0.297, 0.8276], ["Al", 0.2278, 0.6304, 0.7394], ["Sc", 0.6335, 0.987, 0.7628], ["O", 0.3281, 0.3373, 0.4608], ["O", 0.8807, 0.2675, 0.71], ["O", 0.5539, 0.6347, 0.51], ["Al", 0.4082, 0.8275, 0.9076], ["Al", 0.0217, 0.6847, 0.6858], ["N", 0.1235, 0.0426, 0.9116], ["O", 0.9014, 0.9467, 0.879], ["O", 0.6194, 0.2926, 0.8381], ["O", 0.9087, 0.9298, 0.4645], ["O", 0.1471, 0.6173, 0.4636], ["Sc", 0.4982, 0.4076, 0.6278], ["Al", 0.1807, 0.9441, 0.869], ["Sc", 0.6811, 0.4272, 0.8763], ["N", 0.0642, 0.0261, 0.6728], ["O", 0.6698, 0.0685, 0.8867], ["O", 0.7873, 0.2031, 0.6232], ["Al", 0.41, 0.9394, 0.7228], ["O", 0.9394, 0.6519, 0.6347], ["Al", 0.149, 0.1641, 0.6534], ["O", 0.875, 0.1626, 0.8049], ["O", 0.7565, 0.4771, 0.5437], ["O", 0.2753, 0.0669, 0.6382], ["O", 0.9775, 0.4608, 0.4871], ["O", 0.2491, 0.965, 0.7312], ["O", 0.6856, 0.8503, 0.7219], ["Sc", 0.2102, 0.4098, 0.6011], ["Al", 0.4598, 0.7042, 0.7784], ["O", 0.8944, 0.8395, 0.5739], ["O", 0.9669, 0.3802, 0.7813], ["Sc", 0.4109, 0.1508, 0.6147], ["O", 0.2342, 0.3178, 0.9002], ["Al", 0.4604, 0.5834, 0.8676], ["Sc", 0.1801, 0.6872, 0.8428], ["O", 0.0192, 0.2452, 0.9484], ["Al", 0.4179, 0.0145, 0.524], ["O", 0.3616, 0.313, 0.5896], ["N", 0.1209, 0.6419, 0.9756], ["O", 0.454, 0.1885, 0.9013], ["O", 0.1142, 0.1206, 0.452], ["Sc", 0.7604, 0.6965, 0.7488], ["O", 0.4989, 0.5266, 0.5781], ["O", 0.3554, 0.7221, 0.6059], ["Sc", 0.2032, 0.8932, 0.6668], ["O", 0.7383, 0.82, 0.4981], ["O", 0.1024, 0.84, 0.6125], ["Al", 0.73, 0.152, 0.9285], ["Al", 0.9942, 0.7291, 0.5908], ["Al", 0.5531, 0.1579, 0.8622], ["O", 0.3245, 0.0951, 0.4902], ["Al", 0.7816, 0.2939, 0.6684], ["O", 0.3882, 0.6307, 0.7333], ["O", 0.2742, 0.9807, 0.8234], ["O", 0.4883, 0.6902, 0.9126], ["O", 0.6155, 0.1275, 0.4634], ["Al", 0.5307, 0.2259, 0.7087], ["O", 0.8383, 0.0582, 0.953], ["O", 0.7368, 0.5679, 0.7033], ["O", 0.4129, 0.3504, 0.9676], ["O", 0.0095, 0.6979, 0.8871], ["O", 0.5985, 0.629, 0.7679], ["Sc", 0.4697, 0.8785, 0.6148], ["O", 0.2903, 0.4684, 0.6539], ["Al", 0.4409, 0.6651, 0.5601], ["Sc", 0.8572, 0.9528, 0.5298], ["O", 0.0603, 0.0168, 0.7704], ["O", 0.885, 0.6489, 0.7884], ["O", 0.36, 0.9448, 0.569], ["O", 0.4701, 0.1504, 0.5464], ["Sc", 0.0408, 0.3784, 0.7258], ["O", 0.229, 0.4478, 0.5378], ["O", 0.1573, 0.2036, 0.5325], ["O", 0.6221, 0.5912, 0.8582], ["Al", 0.6496, 0.6589, 0.9081], ["O", 0.8766, 0.387, 0.9853], ["Al", 0.5633, 0.2452, 0.7894], ["O", 0.5104, 0.55, 0.6652], ["Sc", 0.9692, 0.9734, 0.6198], ["O", 0.788, 0.2861, 0.9091], ["Al", 0.8164, 0.9121, 0.6988], ["O", 0.8284, 0.0208, 0.7397], ["O", 0.9114, 0.7854, 0.7047], ["O", 0.8162, 0.4238, 0.6363], ["O", 0.6289, 0.3213, 0.678], ["O", 0.9716, 0.0689, 0.5663], ["O", 0.3125, 0.6895, 0.5253], ["N", 0.1681, 0.2357, 0.7076], ["O", 0.5011, 0.9122, 0.491], ["O", 0.6695, 0.1941, 0.7507], ["O", 0.7718, 0.2873, 0.487], ["O", 0.4101, 0.2723, 0.6719], ["Al", 0.7823, 0.3498, 0.5885], ["Sc", 0.917, 0.9766, 0.8124], ["Al", 0.2835, 0.3581, 0.6983], ["Al", 0.9111, 0.3647, 0.9314], ["O", 0.5041, 0.8984, 0.8669], ["O", 0.0478, 0.2784, 0.8617], ["Al", 0.7116, 0.0662, 0.6119], ["O", 0.2067, 0.4681, 0.7335], ["O", 0.5021, 0.0681, 0.7159], ["O", 0.4639, 0.4361, 0.8837], ["Al", 0.126, 0.0786, 0.7252], ["Al", 0.5937, 0.7885, 0.514], ["Sc", 0.5672, 0.5089, 0.7223], ["Al", 0.0332, 0.2165, 0.5684], ["Sc", 0.3544, 0.6497, 0.6657], ["O", 0.0931, 0.5233, 0.8286], ["O", 0.4929, 0.3381, 0.7497], ["Sc", 0.2197, 0.8219, 0.5595], ["O", 0.7209, 0.0584, 0.5546], ["O", 0.1954, 0.7409, 0.7787], ["O", 0.736, 0.9195, 0.8147], ["Sc", 0.3301, 0.2867, 0.5245], ["N", 0.1805, 0.7109, 0.6896], ["O", 0.0796, 0.8746, 0.8314], ["O", 0.9096, 0.3123, 0.5563], ["Al", 0.9692, 0.9963, 0.9283], ["Al", 0.3913, 0.3264, 0.9137], ["O", 0.2194, 0.5645, 0.8913], ["Al", 0.1867, 0.5885, 0.5187], ["O", 0.5574, 0.0412, 0.6229], ["Al", 0.8959, 0.7969, 0.9005], ["Al", 0.1206, 0.2064, 0.9066], ["N", 0.0998, 0.276, 0.6161], ["O", 0.5515, 0.7903, 0.5676]]}, "structure_after_r2scan": {"lattice_angstrom": [[11.115, 0.0, 0.0], [0.0, 11.115, 0.0], [0.0, 0.0, 31.675]], "sites_fractional": [["Ga", 0.0037, 0.002, 0.4297], ["Ga", 0.2278, 0.2262, 0.43], ["Ga", 0.0205, 0.5073, 0.4394], ["Ga", 0.2274, 0.7168, 0.4335], ["Ga", 0.5229, 0.9944, 0.4413], ["Ga", 0.7199, 0.2228, 0.4373], ["Ga", 0.464, 0.4125, 0.45], ["Ga", 0.7911, 0.8071, 0.4449], ["P", 0.1198, 0.3735, 0.3922], ["As", 0.3775, 0.1058, 0.395], ["P", 0.1262, 0.8647, 0.3933], ["As", 0.3897, 0.606, 0.4034], ["P", 0.6122, 0.3642, 0.397], ["As", 0.869, 0.1287, 0.3918], ["P", 0.6365, 0.8725, 0.396], ["As", 0.8737, 0.6325, 0.4021], ["Ga", 0.0012, 0.2512, 0.3492], ["Ga", 0.2454, 0.9946, 0.3499], ["Ga", 0.9982, 0.7425, 0.3508], ["Ga", 0.2489, 0.5013, 0.3523], ["Ga", 0.498, 0.2412, 0.3508], ["Ga", 0.7437, 0.0001, 0.3495], ["Ga", 0.5054, 0.7444, 0.354], ["Ga", 0.7422, 0.5017, 0.3548], ["P", 0.125, 0.125, 0.307], ["As", 0.375, 0.375, 0.307], ["P", 0.125, 0.625, 0.307], ["As", 0.375, 0.875, 0.307], ["P", 0.625, 0.125, 0.307], ["As", 0.875, 0.375, 0.307], ["P", 0.625, 0.625, 0.307], ["As", 0.875, 0.875, 0.307], ["Ga", 0.0044, 0.0, 0.2632], ["Ga", 0.2456, 0.25, 0.2632], ["Ga", 0.0044, 0.5, 0.2632], ["Ga", 0.2456, 0.75, 0.2632], ["Ga", 0.5044, 0.0, 0.2632], ["Ga", 0.7456, 0.25, 0.2632], ["Ga", 0.5044, 0.5, 0.2632], ["Ga", 0.7456, 0.75, 0.2632], ["P", 0.125, 0.375, 0.2193], ["As", 0.375, 0.125, 0.2193], ["P", 0.125, 0.875, 0.2193], ["As", 0.375, 0.625, 0.2193], ["P", 0.625, 0.375, 0.2193], ["As", 0.875, 0.125, 0.2193], ["P", 0.625, 0.875, 0.2193], ["As", 0.875, 0.625, 0.2193], ["Ga", 0.0044, 0.25, 0.1755], ["Ga", 0.2456, 0.0, 0.1755], ["Ga", 0.0044, 0.75, 0.1755], ["Ga", 0.2456, 0.5, 0.1755], ["Ga", 0.5044, 0.25, 0.1755], ["Ga", 0.7456, 0.0, 0.1755], ["Ga", 0.5044, 0.75, 0.1755], ["Ga", 0.7456, 0.5, 0.1755], ["P", 0.125, 0.125, 0.1316], ["As", 0.375, 0.375, 0.1316], ["P", 0.125, 0.625, 0.1316], ["As", 0.375, 0.875, 0.1316], ["P", 0.625, 0.125, 0.1316], ["As", 0.875, 0.375, 0.1316], ["P", 0.625, 0.625, 0.1316], ["As", 0.875, 0.875, 0.1316], ["Ga", 0.0101, 0.9978, 0.0884], ["Ga", 0.2489, 0.2461, 0.0868], ["Ga", 0.9967, 0.5079, 0.0864], ["Ga", 0.2461, 0.7517, 0.0866], ["Ga", 0.5003, 0.0039, 0.0863], ["Ga", 0.7408, 0.2573, 0.0885], ["Ga", 0.5084, 0.4984, 0.0872], ["Ga", 0.7459, 0.7496, 0.0866], ["P", 0.1302, 0.3807, 0.046], ["As", 0.3719, 0.1238, 0.0389], ["P", 0.1298, 0.882, 0.0411], ["As", 0.3834, 0.6284, 0.0421], ["P", 0.6274, 0.3806, 0.0427], ["As", 0.8822, 0.1327, 0.0498], ["P", 0.6301, 0.8829, 0.0414], ["As", 0.8683, 0.6325, 0.04], ["Ga", 0.9886, 0.2753, 0.0067], ["Ga", 0.2749, 0.9712, 0.9925], ["Ga", 0.0151, 0.7512, 0.9989], ["Ga", 0.2167, 0.536, 0.0067], ["Ga", 0.5063, 0.2565, 0.9989], ["Ga", 0.7385, 0.0385, 0.0054], ["Ga", 0.4714, 0.7942, 0.0033], ["Ga", 0.7496, 0.4957, 0.9925], ["O", 0.7236, 0.789, 0.9007], ["Al", 0.5901, 0.4787, 0.5376], ["O", 0.9666, 0.5188, 0.7012], ["O", 0.255, 0.8056, 0.8884], ["Al", 0.1662, 0.8906, 0.7859], ["Al", 0.6599, 0.9099, 0.8679], ["O", 0.5197, 0.3694, 0.5036], ["O", 0.3857, 0.838, 0.6761], ["O", 0.0147, 0.4542, 0.9152], ["Sc", 0.6246, 0.192, 0.5277], ["N", 0.5055, 0.0865, 0.8132], ["Al", 0.4217, 0.9494, 0.8203], ["O", 0.1435, 0.9133, 0.5162], ["N", 0.4586, 0.8565, 0.7736], ["O", 0.8381, 0.4189, 0.8469], ["Al", 0.1676, 0.0616, 0.5027], ["N", 0.7148, 0.5307, 0.9376], ["Al", 0.8168, 0.1596, 0.7533], ["Al", 0.8547, 0.3854, 0.5141], ["Al", 0.1282, 0.4186, 0.8749], ["O", 0.0841, 0.6513, 0.5565], ["Al", 0.9308, 0.5113, 0.8127], ["N", 0.3888, 0.882, 0.964], ["O", 0.3761, 0.6414, 0.8274], ["Al", 0.8402, 0.5347, 0.6671], ["O", 0.618, 0.3072, 0.5806], ["Al", 0.0832, 0.5954, 0.924], ["O", 0.7886, 0.9547, 0.6479], ["O", 0.945, 0.8419, 0.9543], ["O", 0.6334, 0.1504, 0.9783], ["Al", 0.9159, 0.2862, 0.8292], ["Al", 0.2168, 0.6158, 0.7406], ["Sc", 0.6247, 0.9747, 0.7646], ["O", 0.3215, 0.331, 0.4623], ["O", 0.8692, 0.2537, 0.7123], ["O", 0.5459, 0.62, 0.5114], ["Al", 0.3997, 0.8187, 0.9097], ["Al", 0.0103, 0.6702, 0.6874], ["N", 0.118, 0.0327, 0.9134], ["O", 0.8966, 0.9386, 0.881], ["O", 0.6105, 0.283, 0.8394], ["O", 0.901, 0.9231, 0.4659], ["O", 0.1407, 0.6089, 0.4652], ["Sc", 0.4898, 0.39, 0.6283], ["Al", 0.1717, 0.9306, 0.8709], ["Sc", 0.6715, 0.4184, 0.8778], ["N", 0.0524, 0.0097, 0.6753], ["O", 0.6609, 0.0591, 0.8888], ["O", 0.7769, 0.1879, 0.6248], ["Al", 0.4002, 0.9245, 0.7243], ["O", 0.9296, 0.6384, 0.6361], ["Al", 0.1382, 0.1473, 0.6557], ["O", 0.8669, 0.1509, 0.8071], ["O", 0.7486, 0.4636, 0.5461], ["O", 0.2647, 0.0501, 0.6413], ["O", 0.9699, 0.4518, 0.4884], ["O", 0.239, 0.9492, 0.7333], ["O", 0.6767, 0.8381, 0.724], ["Sc", 0.2, 0.3928, 0.6022], ["Al", 0.4507, 0.6907, 0.7794], ["O", 0.8848, 0.8262, 0.5757], ["O", 0.9566, 0.3699, 0.7832], ["Sc", 0.3973, 0.133, 0.6153], ["O", 0.229, 0.307, 0.9009], ["Al", 0.4543, 0.577, 0.8697], ["Sc", 0.1728, 0.6758, 0.8442], ["O", 0.0134, 0.2351, 0.9498], ["Al", 0.4103, 0.0021, 0.5254], ["O", 0.3537, 0.2978, 0.5908], ["N", 0.1188, 0.6348, 0.9772], ["O", 0.4585, 0.188, 0.9068], ["O", 0.1089, 0.115, 0.4534], ["Sc", 0.7498, 0.6821, 0.7494], ["O", 0.4895, 0.5133, 0.5796], ["O", 0.3465, 0.7084, 0.607], ["Sc", 0.1926, 0.8788, 0.6686], ["O", 0.7298, 0.8071, 0.4988], ["O", 0.0935, 0.8277, 0.6135], ["Al", 0.7194, 0.1441, 0.9302], ["Al", 0.9852, 0.7158, 0.5922], ["Al", 0.5446, 0.1497, 0.8645], ["O", 0.3195, 0.0847, 0.4913], ["Al", 0.7709, 0.2782, 0.6701], ["O", 0.3769, 0.6174, 0.7349], ["O", 0.2649, 0.9662, 0.8253], ["O", 0.4812, 0.6823, 0.9152], ["O", 0.6117, 0.1175, 0.4645], ["Al", 0.5167, 0.2112, 0.7096], ["O", 0.8308, 0.0526, 0.9545], ["O", 0.7246, 0.5541, 0.7036], ["O", 0.3989, 0.348, 0.9708], ["O", 0.9987, 0.6887, 0.8908], ["O", 0.5884, 0.6138, 0.7689], ["Sc", 0.4602, 0.8631, 0.6163], ["O", 0.2746, 0.453, 0.6552], ["Al", 0.432, 0.6511, 0.5609], ["Sc", 0.8479, 0.9397, 0.5313], ["O", 0.0516, 0.0025, 0.7731], ["O", 0.8716, 0.6367, 0.7904], ["O", 0.3501, 0.936, 0.5711], ["O", 0.4647, 0.1367, 0.5478], ["Sc", 0.0294, 0.3643, 0.7273], ["O", 0.2224, 0.4361, 0.5393], ["O", 0.1517, 0.1908, 0.5345], ["O", 0.6156, 0.5842, 0.8604], ["Al", 0.6426, 0.6525, 0.91], ["O", 0.8741, 0.3817, 0.9864], ["Al", 0.5533, 0.2315, 0.791], ["O", 0.4959, 0.5301, 0.6669], ["Sc", 0.9588, 0.9602, 0.6213], ["O", 0.7772, 0.2795, 0.912], ["Al", 0.808, 0.8986, 0.7009], ["O", 0.8214, 0.0063, 0.7422], ["O", 0.9011, 0.771, 0.7067], ["O", 0.807, 0.4078, 0.6382], ["O", 0.618, 0.3041, 0.6795], ["O", 0.9636, 0.0545, 0.5672], ["O", 0.304, 0.678, 0.5263], ["N", 0.1571, 0.2202, 0.7097], ["O", 0.4939, 0.9014, 0.4921], ["O", 0.6601, 0.1766, 0.7534], ["O", 0.7657, 0.2769, 0.489], ["O", 0.3973, 0.2584, 0.6732], ["Al", 0.7744, 0.3347, 0.5901], ["Sc", 0.908, 0.964, 0.8143], ["Al", 0.2704, 0.3436, 0.6993], ["Al", 0.9052, 0.3541, 0.9322], ["O", 0.4943, 0.8885, 0.8689], ["O", 0.0375, 0.2693, 0.8642], ["Al", 0.7006, 0.0512, 0.6138], ["O", 0.1956, 0.4534, 0.735], ["O", 0.4902, 0.0545, 0.7178], ["O", 0.459, 0.4308, 0.887], ["Al", 0.1158, 0.0634, 0.7274], ["Al", 0.5847, 0.7749, 0.5146], ["Sc", 0.5576, 0.4924, 0.7235], ["Al", 0.0256, 0.2014, 0.5697], ["Sc", 0.3431, 0.6339, 0.6667], ["O", 0.0826, 0.5135, 0.8307], ["O", 0.483, 0.3224, 0.7512], ["Sc", 0.2108, 0.8105, 0.5605], ["O", 0.7124, 0.0444, 0.5566], ["O", 0.1852, 0.7262, 0.7803], ["O", 0.7267, 0.9105, 0.8172], ["Sc", 0.3246, 0.2761, 0.5257], ["N", 0.1696, 0.6951, 0.6908], ["O", 0.0719, 0.8584, 0.8337], ["O", 0.9028, 0.2992, 0.5581], ["Al", 0.9625, 0.9899, 0.93], ["Al", 0.3841, 0.3221, 0.9164], ["O", 0.2115, 0.5541, 0.893], ["Al", 0.1783, 0.5761, 0.5202], ["O", 0.5464, 0.0264, 0.6245], ["Al", 0.8871, 0.7898, 0.9032], ["Al", 0.1149, 0.1962, 0.9076], ["N", 0.0919, 0.2578, 0.6179], ["O", 0.5404, 0.7781, 0.5679]]}, "definitions": "The barrier for holes is the channel's valence edge less the insulator's, and that for electrons is the insulator's conduction edge less the channel's. By our own rule, the glass's valence edge passes over one filled level for every 20 anions, which in oxides usually puts it 0.2 to 0.7 eV under the highest, and with nitrogen can put it further. Its conduction edge passes over up to as many empty levels that are spread over fewer than ten atoms.", "run_times": ["r²SCAN and HSE06 on the channel's crystal in our DFT code (8 atoms): 49 s on 16 vCPUs (AMD EPYC).", "melt, quench and vibrations of the glass with PET-MAD, 6 runs (119 atoms): 2,479 to 2,746 s each on 4 vCPUs (AMD EPYC).", "r²SCAN relaxation of the glass in our DFT code, 6 runs (119 atoms): 122 to 340 s each on 16 vCPUs (AMD EPYC, Intel Xeon).", "levels of the glass in our DFT code, once with HSE06 and twice with dielectric-dependent PBE0, 6 runs (119 atoms): 233 to 469 s each on 16 vCPUs (AMD EPYC, Intel Xeon).", "melt and quench of the insulator on the channel with PET-MAD, 10 runs (245 atoms): 1,205 to 2,861 s each on 16 vCPUs (AMD EPYC).", "r²SCAN relaxation of the stack in our DFT code, 10 runs (245 atoms): 169 to 344 s each on 16 vCPUs (AMD EPYC, Intel Xeon)."]}